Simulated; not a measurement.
{"formula": "ZnInAlTe3Se", "space_group": "P1", "property": "electronic permittivity and Born charges", "method": {"name": "HSE06 perturbation theory, with the ions held, on the structure from r²SCAN+rVV10", "program": "dft", "known_error": "In our tests of HSE06 on 19 crystals without moments, the electronic permittivity was typically 2% from the measured one, and at worst 35% too low."}, "notes": ["The indices and the reflectance, at normal incidence, hold well below the gap and above the vibrations, and the polarisability is by Clausius and Mossotti's relation. A single permittivity is a mean over directions, and the single index and the reflectance follow from the mean electronic permittivity. The principal indices are listed lowest first, and the birefringence is their spread.", "Tensors have x along a and y in the plane of a and b, and a Born tensor is that of the atom at its site's listed position, with a row for each direction of the field. An element's sites are numbered in the structure's order.", "The structure's stability wasn't tested in HSE06.", "The values leave out spin–orbit coupling.", "The remaining notes are on the crystal's structure and ground state.", "The gap in r²SCAN+rVV10 is typically 20 to 30% too narrow, by our tests.", "With spin–orbit coupling a gap in r²SCAN+rVV10 is usually too narrow, so it needn't be nearer the real one than the gap without."], "values": {"electronic_permittivity": 7.44, "refractive_index": 2.73, "principal_refractive_indices": [2.673, 2.727, 2.78], "birefringence": 0.107, "reflectance_below_the_gap": 0.215, "electronic_polarisability_Å3_per_formula_unit": 34.4, "electronic_permittivity_tensor": [[7.5, -0.25, 0.07], [-0.25, 7.44, 0.11], [0.07, 0.11, 7.36]], "born_charges_e": [{"site": "Zn", "mean": 2.09, "tensor": [[2.19, 0.42, 0], [-0.46, 2.25, 0.01], [0.02, -0.03, 1.84]]}, {"site": "In", "mean": 2.77, "tensor": [[2.56, 0.03, 0.02], [-0.08, 2.55, 0], [-0.03, -0.03, 3.21]]}, {"site": "Al", "mean": 2.43, "tensor": [[2.53, -0.74, 0], [0.74, 2.45, 0], [-0.06, -0.01, 2.31]]}, {"site": "Te1", "mean": -1.69, "tensor": [[-1.8, 0.57, 0.38], [0.45, -1.59, 0.25], [0.32, 0.28, -1.67]]}, {"site": "Te2", "mean": -1.7, "tensor": [[-1.62, -0.38, 0.56], [-0.55, -1.76, -0.53], [0.22, -0.23, -1.71]]}, {"site": "Te3", "mean": -1.73, "tensor": [[-1.62, -0.43, -0.38], [-0.49, -1.8, 0.64], [-0.09, 0.26, -1.76]]}, {"site": "Se", "mean": -2.18, "tensor": [[-2.25, 0.53, -0.58], [0.39, -2.08, -0.37], [-0.37, -0.24, -2.21]]}]}, "structure": {"cell": {"a": 5.923, "b": 5.919, "c": 7.312, "alpha": 66.11, "beta": 66.42, "gamma": 89.5}, "sites": [["Zn", "1a", 0, 0, 0], ["In", "1a", 0.7546, 0.2362, 0.4863], ["Al", "1a", 0.5191, 0.4771, 0.0029], ["Te", "1a", 0.1608, 0.6351, 0.2533], ["Te", "1a", 0.3626, 0.401, 0.7401], ["Te", "1a", 0.9152, 0.8378, 0.7411], ["Se", "1a", 0.6182, 0.1055, 0.2369]], "relaxed_in": "r²SCAN+rVV10", "starting_structure": "a calculated one from the Open Quantum Materials Database"}, "ground_state": {"method": "r²SCAN+rVV10", "program": "dft", "energy_above_hull_meV_per_atom": 32, "magnetic_order": "none"}, "run_times": {"this_property": ["HSE06 single point (7 atoms, 3×3×3 k-mesh): 19 s on 16 vCPUs (Intel Xeon).", "HSE06 DFPT permittivity and Born charges with their ground state (7 atoms, 3×3×3 k-mesh, 6×6×6 k-mesh for the field's response in a reduced basis, 8×8×8 k-mesh for the sum of the electric susceptibility, 2×2×2 k-mesh for the exact exchange in that response): 15 min on 32 vCPUs (Intel Xeon).", "Together these used 7.8 vCPU-hours."]}}